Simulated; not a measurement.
{"formula": "CaIr2O6", "space_group": "P-31m", "property": "electronic permittivity and Born charges", "method": {"name": "HSE06 perturbation theory, with the ions held, on the structure from r²SCAN, in its magnetic order and averaged over that order's domains", "program": "dft", "known_error": "In our tests of HSE06 on 15 magnetic insulators, beside four in which it gave no value or didn't finish, the electronic permittivity was typically 6% from the measured one, and no crystal's mean error was much over 10%, except in two compounds of Eu, whose values were 20 and 51% too high, but no tested crystal had a moment on a 4d or 5d metal."}, "notes": ["The indices and the reflectance, at normal incidence, hold well below the gap and above the vibrations, and the polarisability is by Clausius and Mossotti's relation. A single permittivity is a mean over directions, and the single index and the reflectance follow from the mean electronic permittivity. The principal indices are listed lowest first, and the birefringence is their spread.", "Tensors have x along a and y in the plane of a and b, and a Born tensor is that of the atom at its site's listed position, with a row for each direction of the field.", "The structure's stability wasn't tested in HSE06.", "The remaining notes are on the crystal's structure and ground state.", "The ground state's two gaps alone don't show whether spin–orbit coupling has inverted the bands.", "With spin–orbit coupling a gap in r²SCAN is usually too narrow, unless the bands are inverted, so it needn't be nearer the real one than the gap without.", "The magnetic orders were compared without spin–orbit coupling, which is strong on Ir, and can change which is lowest.", "r²SCAN can choose the wrong magnetic order, or give one to a crystal that really has none."], "caution": "Some of these results are doubtful; see the notes after them.", "structure": {"cell": {"a": 5.214, "c": 4.92}, "sites": [["Ca", "1a", 0, 0, 0], ["Ir", "2d", "1/3", "2/3", 0.5], ["O", "6k", 0.3651, 0, 0.2882]], "relaxed_in": "r²SCAN", "starting_structure": "a calculated one, made by putting other elements into a structure from the Materials Project or the Crystallography Open Database and relaxing it with the learned potential PET-OMat"}, "values": {"electronic_permittivity": 9.81, "refractive_index": 3.13, "principal_refractive_indices": [1.998, 3.566, 3.566], "birefringence": 1.568, "reflectance_below_the_gap": 0.266, "electronic_polarisability_Å3_per_formula_unit": 20.6, "electronic_permittivity_tensor": [[12.7, 0, 0], [0, 12.7, 0], [0, 0, 3.99]], "born_charges_e": [{"site": "Ca", "mean": 2.78, "tensor": [[2.31, 0, 0], [0, 2.31, 0], [0, 0, 3.72]]}, {"site": "Ir", "mean": 4.84, "tensor": [[5.86, 0, 0], [0, 5.86, 0], [0, 0, 2.82]]}, {"site": "O", "mean": -2.08, "tensor": [[-1.03, 0, -0.13], [0, -3.65, 0], [-0.65, 0, -1.56]]}]}, "ground_state": {"method": "r²SCAN", "program": "dft", "energy_above_hull_meV_per_atom": 14, "magnetic_order": "antiferromagnetic", "kind_of_order_is_decided_in_this_method": false}, "notes_on_the_results": {"notes": ["Where the gap without exact exchange is narrow or closed, as it is here, HSE06's electronic permittivity can be far off.", "Spin–orbit coupling more than halves the gap in r²SCAN, so these values, which leave it out, may be far off.", "The remaining notes are on the crystal's structure and ground state.", "Another structure of this formula, one built by analogy with a form of CaTa₂O₆, in space group Pnma, lies 11 meV per atom below the crystal.", "The magnetic order is undecided, since the states that were compared may fill their orbitals differently.", "In its magnetic order, a distortion strains the crystal by up to 1.4% and shifts atoms by up to 0.02 Å, which is averaged out in the structure that is given.", "Without a U, the gap in r²SCAN of a compound with moments on an open d shell can be several times too narrow.", "By the formula's charges, its Ir has four 5d electrons, and in an octahedron spin–orbit coupling usually leaves such an ion with no moment (J = 0). So the real crystal may well have no moments on Ir, and no order of them. In our tests K₂OsBr₆ and Ba₂YIrO₆ kept their moments even with the coupling, though both are really non-magnetic (Warzanowski et al., doi:10.1103/PhysRevB.108.125120, 2023; and Hammerath et al., arXiv:1707.06027, 2017)."]}, "run_times": {"this_property": ["HSE06 single point (18 atoms, 36 k-points, spin-polarised): 4.2 min on 16 vCPUs (AMD EPYC).", "HSE06 DFPT permittivity and Born charges with their ground state (18 atoms, 36 k-points, spin-polarised): 54 min on 16 vCPUs (AMD EPYC).", "Together these used 15 vCPU-hours."]}}